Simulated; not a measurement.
{"formula": "CdZnO2", "space_group": "P-4m2", "property": "infrared spectrum", "method": {"name": "r²SCAN, from the harmonic vibrations at Γ and the Born charges", "program": "dft", "known_error": "In our tests of r²SCAN on 200 measured infrared and Raman lines of 41 crystals, half of the frequencies were within 1.6% and nine in ten within 7%, soft ones worst, but no intensity was compared with a measurement."}, "notes": ["By symmetry, the optical modes are A1, seen in Raman spectra alone; and 2B2 + 3E, seen in both Raman and infrared spectra.", "Only a few kinds of bond are examined in naming a mode's motion, so it may also stretch others.", "The lines are at their harmonic, transverse frequencies. Stability away from Γ wasn't calculated. Intensities are areas, averaged over directions and for a mole of the formula as it's written. A relative one has the largest as 100, and is null where symmetry forbids the line. Brackets give the direction of the field that is absorbed. Only the main shares of the kinetic energy are given.", "The remaining notes are on the crystal's structure and ground state.", "The gap of an oxide of Zn, Cd, In or tetravalent Sn in r²SCAN is often half the real one."], "caution": "The crystal's structure or ground state is in some doubt; see the notes after the results.", "values": {"infrared_active_lines": 5, "strongest_line_cm-1": 352, "its_intensity_km_per_mol": 1409, "total_intensity_km_per_mol": 2225, "highest_polar_longitudinal_frequency_cm-1": 500, "lines": [{"frequency_cm-1": 97, "symmetry": "E (⊥ c)", "relative_intensity": 0, "raman_active": true, "kinetic_energy": "Zn 51%, Cd 39%"}, {"frequency_cm-1": 228, "symmetry": "B2 (∥ c)", "relative_intensity": 0, "raman_active": true, "kinetic_energy": "Zn 61%, Cd 39%"}, {"frequency_cm-1": 352, "symmetry": "E (⊥ c)", "relative_intensity": 100, "raman_active": true, "kinetic_energy": "O 85%"}, {"frequency_cm-1": 375, "symmetry": "B2 (∥ c)", "relative_intensity": 52, "raman_active": true, "kinetic_energy": "O 84%", "motion": "stretches Zn–O"}, {"frequency_cm-1": 437, "symmetry": "E (⊥ c)", "relative_intensity": 5, "raman_active": true, "kinetic_energy": "O 90%", "motion": "stretches Zn–O"}, {"frequency_cm-1": 510, "symmetry": "A1", "relative_intensity": null, "raman_active": true, "kinetic_energy": "O 100%"}]}, "structure": {"cell": {"a": 3.363, "c": 4.9}, "sites": [["Cd", "1a", 0, 0, 0], ["Zn", "1c", 0.5, 0.5, 0.5], ["O", "2g", 0, 0.5, 0.2851]], "relaxed_in": "r²SCAN", "starting_structure": "a calculated one from the Alexandria database"}, "ground_state": {"method": "r²SCAN", "program": "dft", "energy_above_hull_meV_per_atom": 74, "magnetic_order": "none"}, "notes_on_the_results": {"notes": ["The Born charges, as means over directions and each element's atoms, are 2.31 for Cd, 2.21 for Zn and −2.26 for O.", "The remaining notes are on the crystal's structure and ground state.", "Another structure of this formula, one from Alexandria in space group Pna2_1, lies 33 meV per atom below the crystal."]}, "run_times": {"this_property": ["r²SCAN DFPT Γ-point phonons, permittivity and Born charges with their ground state (4 atoms, 640 k-points, further k-points of its own for the field's response): 33 s on 16 vCPUs (AMD EPYC)."]}}